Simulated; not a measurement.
{"formula": "CrNiRh", "space_group": "Imm2", "property": "magnetocrystalline anisotropy and orbital moments", "method": {"name": "r²SCAN with spin–orbit coupling, in the projected form, by second variation, summed by tetrahedra", "program": "dft", "known_error": "On 20 ferromagnetic metals in our tests, given their measured structures and orders, it had the measured easy direction for 16 and the anisotropy constant within a factor of two for 10, but another order can reverse its sign. r²SCAN has no unique form for spins that can tilt. On 60 random magnets with small cells, in the DFT code but with smearing, older PAW data and coarser k-meshes, the spin–orbit part in its multicollinear form, which we trust less, differed from the projected form's by a median of 21%, and had the other sign for 6. In the projected form, second variation came within 10% of self-consistent runs for 56 of the 58 of those that had both."}, "notes": ["The anisotropy is for 0 K, and includes the dipolar energy. We haven't tested the orbital moments against measurements.", "The remaining notes are on the crystal's structure and ground state.", "r²SCAN puts the magnetic metals Cr, Fe and Co too low in energy beside many of their compounds, so one that has been made can seem unstable, most of all where that element is among its competing phases.", "r²SCAN can give a metal moments that are too large, or that the real one lacks, and can choose the wrong order.", "r²SCAN's large moments on Cr made several metals' volumes over 5% too large in our tests."], "caution": "Some of these results are doubtful; see the notes after them.", "values": {"anisotropy_constant_MJ_per_m3": 0.2, "anisotropy_energy_meV_per_magnetic_atom": 0.046, "easy_axis": "c", "hard_axis": "[1 −0.69 0]", "direction_is_clear_of_the_k_point_error": true, "orbital_moments_μB": {"spins along c": {"Cr": 0.013, "Ni": 0.018, "Rh": 0.01}, "spins along [1 0.78 0]": {"Cr": 0.008, "Ni": 0.012, "Rh": 0.007}}}, "structure": {"cell": {"a": 2.643, "b": 3.605, "c": 7.817}, "sites": [["Cr", "2a", 0, 0, 0], ["Ni", "2a", 0, 0, 0.3362], ["Rh", "2a", 0, 0, 0.6691]], "relaxed_in": "r²SCAN", "starting_structure": "a calculated one from the Alexandria database"}, "ground_state": {"method": "r²SCAN", "program": "dft", "energy_above_hull_meV_per_atom": 64, "magnetic_order": "antiferromagnetic"}, "notes_on_the_results": {"notes": ["In the calculated order, spins are opposed in all of the Cr–Cr pairs at 2.64 Å and in all at 3.60 Å. The real crystal's pattern can be another.", "Spin–orbit coupling is added to the collinear state by second variation. In r²SCAN the spin moments within atomic spheres are Cr ±2.50, Ni ±0.26, Rh ±0.19 μB.", "The easiest direction is c. Spins along [1 0.78 0] cost 0.046 meV per magnetic atom more, and along [1 −0.69 0], the hardest, 0.566. The barrier between the first two is K = 0.198 MJ/m³, to within about 0.034 from the k-points and how they are summed. The order has less symmetry than the crystal, and this is for the domain whose spins are reversed by the shortest step along [1 −1 1] and kept by that along [111].", "In meV per magnetic atom, the energy along [1 0.78 0] less that along c is made of +0.0015 from spin–orbit coupling in second variation with smearing, +0.0140 from removing the smearing and +0.0306 from the dipolar fields between the atoms (without a sample's shape). Half the change in each element's spin–orbit energy is Cr −0.0844, Ni +0.0594, Rh +0.0142. That splits what two elements cause together equally between them, and would add up to the first part if second order were exact. The shares leave out what removing the smearing adds, so they are at best a rough guide to which element causes the anisotropy.", "Orbital moments are means over a site's atoms, projected on orthogonalised (Löwdin) atomic orbitals, in second variation, and positive where parallel to the atom's spin.", "The elements' parts nearly cancel, so second variation may be far off a self-consistent result.", "The dipolar part is summed over the spin density of the run without spin–orbit coupling. It leaves out each atom's field on itself, taking an atom to be all the points that lie nearest to it. With touching spheres as the atoms, it would be +0.0307 meV per magnetic atom, in place of +0.0306.", "In its projected form, r²SCAN sees the spin density only along the direction that is being tested, so a tilt of the spins away from that direction has no exchange field.", "The finest k-mesh has 4,200 points. The directions' energies are summed on it by tetrahedra, which have no smearing but converge more slowly with the k-mesh. The density, the spin and orbital moments and the elements' shares have a Gaussian smearing of 0.1 eV. The PAW data and the cutoff, of 528 eV, are the defaults of the DFT code."]}, "run_times": {"this_property": ["r²SCAN single point (6 atoms, 525 k-points, spin-polarised): 35 s on 4 vCPUs (Intel Xeon).", "NumPy and SciPy, dipolar sum over the spin density: 3 s on 4 vCPUs (Intel Xeon).", "r²SCAN single point with force-theorem magnetic anisotropy, continued from the converged state (6 atoms, 525 k-points, 4,200-point k-mesh for the non-self-consistent bands, spin-polarised): 10 min on 4 vCPUs (Intel Xeon).", "Together these used 43 vCPU-minutes."]}}